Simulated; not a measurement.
{"formula": "RuSb2", "space_group": "Pnnm", "property": "phonon spectrum", "method": {"name": "harmonic phonons by finite displacements in r²SCAN", "program": "The DFT code for the forces and phonopy 4.13 for the interpolation, with our own scripts for the force constants and sums", "known_error": "In our tests of r²SCAN on insulators without moments, the highest optical frequency at Γ, without any longitudinal shift, was typically 1.3% from the measured one (91 crystals) and the entropy at 298 K 1.2% (62), with nine in ten within about 6 and 4%, but one soft polar mode was 30% too low."}, "notes": ["The force constants are from frozen waves at 9 distinct wavevectors, on a superlattice that is at least 12 Å across.", "The sums over the modes are given whether or not the crystal survives to each temperature, and leave out anharmonicity and thermal expansion.", "An instability between the calculated wavevectors could be missed, as could a weak one to a uniform strain.", "The Debye temperature is that of a Debye spectrum with the same mean frequency, and can lie far from the usual one, which rests on the sound waves.", "The dispersion's lines are in the reciprocal axes of the conventional cell, and run from Γ up to the wave that doubles the primitive cell. A point with * is interpolated, which is least sure for the lowest branches, and can make a real mode imaginary. Without the LO–TO splitting, its longitudinal modes may be too low at ζ = 0, and any interpolated point is less sure.", "Wavevectors q are in the reciprocal axes of the conventional cell.", "The values leave out spin–orbit coupling."], "caution": "Some of these results are doubtful; see the notes after them.", "structure": {"cell": {"a": 5.979, "b": 6.714, "c": 3.214}, "sites": [["Ru", "2a", 0, 0, 0], ["Sb", "4g", 0.1825, 0.3588, 0]], "relaxed_in": "r²SCAN", "starting_structure": "a measured one from the Crystallography Open Database"}, "values": {"has_imaginary_modes": false, "highest_frequency_cm-1": 257, "optical_frequencies_at_gamma_cm-1": [94, 106, 111, 113, 129, 171, 172, 174, 181, 190, 197, 197, 216, 227, 243], "frequencies_at_zone_boundary_cm-1": {"q = (0, 1/2, 0)": [59, 59, 81, 81, 110, 110, 131, 131, 141, 141, 173, 173, 194, 194, 223, 223, 244, 244], "q = (1/2, 0, 1/2)": [71, 71, 112, 112, 150, 150, 171, 171, 175, 175, 196, 196, 208, 208, 213, 213, 229, 229], "q = (1/2, 0, 0)": [79, 79, 88, 88, 105, 105, 128, 128, 138, 138, 172, 172, 196, 196, 220, 220, 257, 257], "q = (0, 0, 1/2)": [82, 82, 145, 145, 151, 151, 158, 158, 169, 169, 181, 181, 205, 205, 222, 222, 234, 234], "q = (1/2, 1/2, 0)": [82, 82, 95, 95, 104, 104, 105, 105, 161, 161, 171, 171, 198, 198, 218, 218, 248, 248], "q = (1/2, 1/2, 1/2)": [92, 92, 117, 117, 145, 145, 147, 147, 189, 189, 194, 194, 214, 214, 216, 216, 229, 229], "q = (0, 1/2, 1/2)": [95, 95, 129, 129, 151, 151, 169, 169, 170, 170, 186, 186, 208, 208, 219, 219, 236, 236]}, "dispersion_cm-1": {"(ζ, 0, 0)": {"ζ = 0": [0, 0, 0, 94, 106, 111, 113, 129, 171, 172, 174, 181, 190, 197, 197, 216, 227, 243], "ζ = 1/8*": [21, 26, 37, 94, 106, 110, 115, 125, 169, 171, 174, 180, 184, 200, 203, 217, 231, 246], "ζ = 1/4*": [42, 51, 71, 94, 105, 108, 116, 118, 157, 170, 172, 174, 185, 202, 211, 218, 241, 252], "ζ = 3/8*": [62, 72, 90, 96, 105, 106, 111, 123, 144, 155, 171, 173, 192, 200, 217, 220, 251, 257], "ζ = 1/2": [79, 79, 88, 88, 105, 105, 128, 128, 138, 138, 172, 172, 196, 196, 220, 220, 257, 257]}, "(0, ζ, 0)": {"ζ = 0": [0, 0, 0, 94, 106, 111, 113, 129, 171, 172, 174, 181, 190, 197, 197, 216, 227, 243], "ζ = 1/8*": [15, 24, 36, 91, 107, 111, 111, 129, 169, 171, 174, 178, 186, 198, 201, 221, 227, 244], "ζ = 1/4*": [30, 46, 69, 83, 107, 108, 111, 131, 159, 171, 172, 173, 182, 201, 209, 226, 232, 245], "ζ = 3/8*": [45, 65, 72, 89, 109, 109, 110, 134, 149, 153, 172, 173, 188, 198, 218, 226, 239, 246], "ζ = 1/2": [59, 59, 81, 81, 110, 110, 131, 131, 141, 141, 173, 173, 194, 194, 223, 223, 244, 244]}, "(0, 0, ζ)": {"ζ = 0": [0, 0, 0, 94, 106, 111, 113, 129, 171, 172, 174, 181, 190, 197, 197, 216, 227, 243], "ζ = 1/8*": [29, 43, 62, 111, 117, 117, 124, 129, 171, 176, 177, 192, 197, 198, 199, 214, 224, 239], "ζ = 1/4*": [53, 76, 111, 124, 128, 139, 140, 144, 169, 176, 177, 195, 197, 200, 218, 219, 231, 232], "ζ = 3/8*": [70, 87, 133, 141, 142, 150, 153, 157, 169, 169, 179, 187, 202, 204, 220, 225, 226, 242], "ζ = 1/2": [82, 82, 145, 145, 151, 151, 158, 158, 169, 169, 181, 181, 205, 205, 222, 222, 234, 234]}}, "density_of_states": {"bin_width_cm-1": 20, "percent_of_modes": [0, 0, 1, 5, 8, 10, 12, 9, 12, 13, 16, 11, 3]}, "mean_frequency_cm-1": 163, "mean_frequency_by_element_cm-1": {"Ru": 189, "Sb": 150}, "debye_temperature_of_the_mean_frequency_K": 313, "widest_gap_cm-1": 0, "zero_point_energy_meV_per_atom": 30.3, "vibrational_free_energy_meV_per_atom": {"50 K": 30, "100 K": 27, "200 K": 8, "298 K": -21, "600 K": -154, "1000 K": -390}, "vibrational_entropy_J_per_K_mol_atoms": {"50 K": 2.7, "100 K": 10.5, "200 K": 24.0, "298 K": 33.1, "600 K": 50.1, "1000 K": 62.7}, "isochoric_heat_capacity_J_per_K_mol_atoms": {"50 K": 6.5, "100 K": 16.0, "200 K": 22.1, "298 K": 23.6, "600 K": 24.6, "1000 K": 24.8}, "isochoric_specific_heat_at_298_K_J_per_g_K": 0.205, "mean_on_site_force_constant_N_per_m": {"Ru": 226, "Sb": 179}, "rms_displacement_along_one_axis_at_298_K_Å": {"Ru": 0.058, "Sb": 0.065}, "rms_displacement_along_one_axis_at_0_K_Å": {"Ru": 0.032, "Sb": 0.032}, "rms_displacement_by_axis_at_298_K_Å": {"Ru": {"a": 0.057, "b": 0.057, "c": 0.059}, "Sb": {"a": 0.063, "b": 0.066, "c": 0.067}}}, "measured": ["Measured: Debye temperature 359 K (single crystal, calorimetric, specific heat)."], "ground_state": {"method": "r²SCAN", "program": "dft", "energy_above_hull_meV_per_atom": 0, "magnetic_order": "none"}, "notes_on_the_results": {"notes": ["With so small a gap the electrons are smeared by 0.15 eV, as a metal's are, which can put some of them across it.", "The band gap in r²SCAN is too small for Born charges, so the LO–TO splitting is left out near Γ, and the top of each band of modes may be too low. So may the highest frequency, and any gap between the bands may be too wide or not be real.", "The zone's boundary is listed only where a wave doubles the cell. The softest mode there has 78% of its kinetic energy on Sb and 22% on Ru, and moves the atoms mostly along c. Sb moves furthest.", "The spectrum has no gap wider than 6 cm⁻¹.", "The remaining notes are on the crystal's structure and ground state.", "In r²SCAN, a gap as narrow as this crystal's is often half the real one, or less."]}, "run_times": {"this_property": ["r²SCAN single point (6 atoms, 720 k-points): 25 s on 4 vCPUs (Intel Xeon).", "r²SCAN single point, 39 runs: from 14 s (6 atoms, 720 k-points) to 1.7 min (24 atoms, 180 k-points) on 16 vCPUs (AMD EPYC), summing to 28 min.", "phonopy, phonon spectrum and thermal properties from given force constants (6 atoms): 3 s on 4 vCPUs (Intel Xeon).", "phonopy, phonon density of states from given force constants (6 atoms): 1 s on 4 vCPUs (Intel Xeon).", "phonopy, phonon dispersion from given force constants (6 atoms): 2 s on 4 vCPUs (Intel Xeon).", "Together these used 7.4 vCPU-hours."]}}